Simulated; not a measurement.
{"subject": "A step of wet etching: the P–O bond of PO(OH)₂–OSi(OH)₃, attacked in water by F⁻, with 3 further water molecules", "context": "The cluster is a free molecule that stands for one site of phosphosilicate glass, with no lattice to hold it. The etchant is met in ammonium fluoride and buffered HF. Clusters and etchants are crossed systematically, so this needn't be a workable etch, and one step's rate isn't a film's etch rate.", "cluster_smiles": "O=[P:1](O)(O)[O:2][Si](O)(O)O", "etchant_smiles": "[F-:3]", "numbered_atoms": "1 is the centre, 2 leaves it, and 3 or an atom like it attacks. Protons on N, O, S and halogens are free to move, so the names are of the starting forms.", "total_charge": -1, "method": {"search": "A learned potential (OrbMol-v2), with a correction for the solvent that we fitted to DFT, searched at random for the complexes, intermediates and saddles, with protons passing directly or by way of the other molecules. It kept only paths on which the named etchant breaks the named bond, though a water may bind the centre too, and which leave the cluster's other bonds whole. So an attack by another of the molecules, on another bond or on a capping group may be faster. Most of that search ran on a quicker network that we taught to copy the potential, which then refined the lowest. All structures are closed shells, so no path by way of radicals, or of the solid's own electrons and holes, was searched.", "structures_and_vibrations": "B3LYP-D4 in PySCF, in a C-PCM continuum of water with SMD's radii (but at least 2 Å for metals), then converged the lowest candidates, followed each saddle downhill to both its ends by relaxations in short steps, and gave the vibrations, by differences of its forces. Its basis is def2-SVP on H to F, and def2-TZVP on heavier atoms without the main groups' f functions, with diffuse functions on N, chalcogens and halogens. Every structure, vibration and energy here is from DFT or beyond. ", "energies": "Final energies are single points by PySCF, in the def2-TZVPD basis with density fitting, in SMD's continuum of water at 25 °C, with SMD18's radii for Br and I and at least 2 Å for each metal. Elements past Kr have def2's scalar-relativistic core potentials, and there is no other relativity, no spin–orbit coupling and no counterpoise correction. The second continuum is C-PCM, with 1.2 times the van der Waals radii (1.32 Å for H, and at least 2.4 Å for metals) and no surface tensions. The values in a vacuum are on the same structures. There most ions with two or more negative charges don't bind their last electrons, which only the basis holds in. CCSD(T) is a composite estimate of its basis limit in a vacuum, with ωB97M-V's solvation energy added: Hartree–Fock in quadruple zeta, MP2's correlation extrapolated from triple and quadruple zeta (both by PySCF), and Psi4's DLPNO-CCSD(T) less its local MP2 in triple zeta, with its normal cut-offs, but for a tight one on pairs and looser ones on triples. The bases are jun-cc-pV(n+d)Z for H, B to F and Al to Cl, cc-pwCVnZ for the d block, and aug-cc-pwCVnZ less its highest diffuse shell for the heavier p block, with core potentials from Cu on. The d block's outer cores and the heavier p block's d shells are correlated, and other cores are frozen. On 14 small reactions of ours, the local approximation was 0.014 eV (0.6% of their mean size) from canonical CCSD(T) on average, and at most 0.04 eV (3%), and bound every complex a little too weakly.", "charges_and_bond_orders": "Charges, Wiberg's bond orders (both in intrinsic atomic orbitals) and frontier levels are ωB97M-V's in SMD. Atoms are numbered by their lines in that point's own structure, and angles are in degrees.", "free_energies": "A free energy adds to each method's energy the zero-point and thermal terms of a rigid rotor and harmonic oscillator, with Grimme's free-rotor entropy for soft modes, at 1 mol/L. Each state is the lowest arrangement that was found for it, with no symmetry number or entropy of conformers, so values are for one bond. Changes of conformer and of hydrogen bonds, the moves of protons away from an intermediate's centre or within the reactants' and products' complexes, and a metal's uptake of water are all taken to be fast.", "barriers_and_rates": "The barrier is the largest rise in free energy along the path, from the separate reactants, their complex, or any intermediate that is reached before that rise's top. B3LYP-D4, with estimated thermal terms, judges which minima off the path are so reached. But where such a minimum seemed deep enough to raise the barrier, and its way in lay within about 30 kJ/mol of that top, ωB97M-V at 25 °C settles it for all methods. Every method's barrier is along the path that is lowest by ωB97M-V, which needn't be its own lowest. Rates are Eyring's, with no tunnelling or recrossing. The continuum is that of pure water at 25 °C at every temperature, which is a rough stand-in for a hot or concentrated bath, and its own entropy is counted in the energy. Bringing molecules together costs a gas's entropy here, so a barrier from the separate reactants probably grows too fast with temperature, by roughly 15 kJ/mol in 100 K, and these rates give no reliable activation energy."}, "known_errors": "These calculations missed their check against measurements, in every method. On 31 measured rates of molecules in water, ωB97M-V's barriers are 13 kJ/mol (17%) off on average, which is over a hundredfold in rate. It orders 49 of 53 clearly different pairs of molecules' rates rightly, but its differences are about as far off as the measured ones are large. Against 19 etch rates of Si, Ge and their compounds, each taken as one site's barrier, it's 27 kJ/mol (30%) off, and orders only 16 of 21 clear pairs rightly, so it doesn't predict selectivities. Its 22 activation energies are 30 kJ/mol (51%) too low on average. No molecule tested an oxidation, fluoride's attack on Si, or any bond of Si or Ge but Si–O, and nothing tested HfO₂, ZrO₂, a low-k film or any III–V compound but AlN. For 11 hydrolyses on phosphorus, ωB97M-V's barriers are 12 kJ/mol (12%) off on average. In our own tests, three new searches in place of the one, with an earlier and less thorough way of following them up, moved 102 barriers by 4 kJ/mol (6%) on average, 13 of them by over 10, and by at most 26. Converging and vibrating the structures again in a triple-zeta basis on every atom moved 21 smaller cases' barriers by 1.2 kJ/mol (1.4%) on average, and by at most 4. The forces leave out the grid's response. Adding it, on a finer grid, moved 34 structures' free energies by 0.3 kJ/mol on average (0.4% of a typical barrier), and by at most 3.", "separate_reactants": {"about": "The zero of every level is the cluster alone at 1 mol/L, and the etchant together with its waters at 1 mol/L, each in the continuum.", "cluster": {"centre": "P2", "centre's_charge": 2.28, "centre's_neighbours": [{"atoms": "P2–O5", "group": "O(Si), which leaves", "length_ang": 1.571, "bond_order": 0.75, "charge": -0.98, "hydrogen_bonds_accepted": 0}, {"atoms": "P2–O1", "group": "OH", "length_ang": 1.581, "bond_order": 0.79, "charge": -0.85, "hydrogen_bonds_accepted": 0, "angle_from_the_leaving_atom": 106}, {"atoms": "P2–O3", "group": "O", "length_ang": 1.468, "bond_order": 1.23, "charge": -1.06, "hydrogen_bonds_accepted": 0, "angle_from_the_leaving_atom": 115}, {"atoms": "P2–O4", "group": "OH", "length_ang": 1.585, "bond_order": 0.77, "charge": -0.85, "hydrogen_bonds_accepted": 0, "angle_from_the_leaving_atom": 101}], "highest_filled_eV": -11.441, "lowest_empty_eV": 0.511}, "etchant_with_its_waters": {"molecules": "F⁻ + 3 H₂O", "highest_filled_eV": -11.043, "imaginary_modes_counted_as_real_per_cm": ["44i"]}}, "mechanism": "associative: the centre takes a new group, and the bond breaks afterwards", "lowest_path_found": [{"point": "the reactants' complex", "molecules": "SiH₄PO₇⁻ + HF + 3 H₂O", "free_energy_at_25_C_kJ_per_mol": {"ωB97M-V": -32.8, "PBE0-D3(BJ)": -41.7, "r²SCAN-D4": -44.7, "LC-ωPBE-D3(BJ)": -28.9, "ωB97M-V in C-PCM": -42.3}, "energy_without_thermal_terms_by_ωB97M-V_kJ_per_mol": -111.6, "centre": "P2", "centre's_charge": 2.26, "centre's_neighbours": [{"atoms": "P2–O5", "group": "O(Si), which leaves", "length_ang": 1.588, "bond_order": 0.72, "charge": -0.99, "hydrogen_bonds_accepted": 0}, {"atoms": "P2–O1", "group": "O", "length_ang": 1.521, "bond_order": 0.97, "charge": -1.0, "hydrogen_bonds_accepted": 1, "angle_from_the_leaving_atom": 106}, {"atoms": "P2–O3", "group": "O", "length_ang": 1.493, "bond_order": 1.1, "charge": -1.07, "hydrogen_bonds_accepted": 1, "angle_from_the_leaving_atom": 111}, {"atoms": "P2–O4", "group": "OH", "length_ang": 1.59, "bond_order": 0.77, "charge": -0.89, "hydrogen_bonds_accepted": 0, "angle_from_the_leaving_atom": 105}]}, {"point": "saddle 1", "what": "Between the two ends of its descents, P2–F10 forms and H14 moves from F10 to O4.", "unstable_mode_per_cm": "215i", "that_mode_mostly_changes": ["P2–F10", "F10–H14"], "free_energy_at_25_C_kJ_per_mol": {"ωB97M-V": 73.3, "PBE0-D3(BJ)": 72.7, "r²SCAN-D4": 65.1, "LC-ωPBE-D3(BJ)": 80.2, "ωB97M-V in C-PCM": 68.1}, "energy_without_thermal_terms_by_ωB97M-V_kJ_per_mol": -10.5, "centre": "P2", "centre's_charge": 2.23, "centre's_neighbours": [{"atoms": "P2–O5", "group": "O(Si), which leaves", "length_ang": 1.644, "bond_order": 0.65, "charge": -1.01, "hydrogen_bonds_accepted": 0}, {"atoms": "P2–O1", "group": "OH", "length_ang": 1.576, "bond_order": 0.82, "charge": -0.87, "hydrogen_bonds_accepted": 0, "angle_from_the_leaving_atom": 97}, {"atoms": "P2–O3", "group": "O", "length_ang": 1.507, "bond_order": 1.06, "charge": -1.03, "hydrogen_bonds_accepted": 2, "angle_from_the_leaving_atom": 103}, {"atoms": "P2–O4", "group": "OH", "length_ang": 1.601, "bond_order": 0.79, "charge": -0.85, "hydrogen_bonds_accepted": 0, "angle_from_the_leaving_atom": 93}, {"atoms": "P2–F10", "group": "F", "length_ang": 2.093, "bond_order": 0.24, "charge": -0.77, "hydrogen_bonds_accepted": 0, "angle_from_the_leaving_atom": 169}], "other_changing_bonds": [{"atoms": "F10–H14", "length_ang": 1.815, "bond_order": 0.06}]}, {"point": "intermediate 1", "what": "an adduct", "molecules": "SiH₅PO₇F⁻ + 3 H₂O", "free_energy_at_25_C_kJ_per_mol": {"ωB97M-V": 59.3, "PBE0-D3(BJ)": 58.8, "r²SCAN-D4": 51.8, "LC-ωPBE-D3(BJ)": 65.4, "ωB97M-V in C-PCM": 54.8}, "energy_without_thermal_terms_by_ωB97M-V_kJ_per_mol": -27.1, "centre": "P2", "centre's_charge": 2.23, "centre's_neighbours": [{"atoms": "P2–O5", "group": "O(Si), which leaves", "length_ang": 1.702, "bond_order": 0.58, "charge": -1.02, "hydrogen_bonds_accepted": 0}, {"atoms": "P2–O1", "group": "OH", "length_ang": 1.597, "bond_order": 0.79, "charge": -0.87, "hydrogen_bonds_accepted": 0, "angle_from_the_leaving_atom": 92}, {"atoms": "P2–O3", "group": "O", "length_ang": 1.522, "bond_order": 1.01, "charge": -1.04, "hydrogen_bonds_accepted": 2, "angle_from_the_leaving_atom": 98}, {"atoms": "P2–O4", "group": "OH", "length_ang": 1.623, "bond_order": 0.75, "charge": -0.85, "hydrogen_bonds_accepted": 0, "angle_from_the_leaving_atom": 88}, {"atoms": "P2–F10", "group": "F", "length_ang": 1.784, "bond_order": 0.42, "charge": -0.66, "hydrogen_bonds_accepted": 0, "angle_from_the_leaving_atom": 170}]}, {"point": "saddle 2", "what": "Between the two ends of its descents, P2–O5 breaks and H15 moves from O4 to O5.", "unstable_mode_per_cm": "175i", "that_mode_mostly_changes": ["P2–O5", "O5–H15"], "free_energy_at_25_C_kJ_per_mol": {"ωB97M-V": 76.2, "PBE0-D3(BJ)": 76.0, "r²SCAN-D4": 65.3, "LC-ωPBE-D3(BJ)": 87.5, "ωB97M-V in C-PCM": 67.7}, "energy_without_thermal_terms_by_ωB97M-V_kJ_per_mol": -5.3, "centre": "P2", "centre's_charge": 2.26, "centre's_neighbours": [{"atoms": "P2–O5", "group": "O(Si), which leaves", "length_ang": 2.15, "bond_order": 0.25, "charge": -1.06, "hydrogen_bonds_accepted": 1}, {"atoms": "P2–O1", "group": "O", "length_ang": 1.491, "bond_order": 1.14, "charge": -1.05, "hydrogen_bonds_accepted": 1, "angle_from_the_leaving_atom": 91}, {"atoms": "P2–O3", "group": "OH", "length_ang": 1.57, "bond_order": 0.83, "charge": -0.86, "hydrogen_bonds_accepted": 0, "angle_from_the_leaving_atom": 85}, {"atoms": "P2–O4", "group": "OH", "length_ang": 1.597, "bond_order": 0.79, "charge": -0.85, "hydrogen_bonds_accepted": 0, "angle_from_the_leaving_atom": 79}, {"atoms": "P2–F10", "group": "F", "length_ang": 1.633, "bond_order": 0.55, "charge": -0.59, "hydrogen_bonds_accepted": 0, "angle_from_the_leaving_atom": 167}], "other_changing_bonds": [{"atoms": "O5–H15", "length_ang": 1.894, "bond_order": 0.05}]}, {"point": "the products' complex", "molecules": "HPO₃F⁻ + SiH₄O₄ + 3 H₂O", "free_energy_at_25_C_kJ_per_mol": {"ωB97M-V": -32.5, "PBE0-D3(BJ)": -41.0, "r²SCAN-D4": -46.7, "LC-ωPBE-D3(BJ)": -26.3, "ωB97M-V in C-PCM": -37.1}, "energy_without_thermal_terms_by_ωB97M-V_kJ_per_mol": -111.7, "centre": "P2", "centre's_charge": 2.27, "centre's_neighbours": [{"atoms": "P2–O5", "group": "OH(Si), which leaves", "length_ang": 3.725, "bond_order": 0, "charge": -0.95, "hydrogen_bonds_accepted": 0}, {"atoms": "P2–O1", "group": "O", "length_ang": 1.501, "bond_order": 1.06, "charge": -1.03, "hydrogen_bonds_accepted": 2}, {"atoms": "P2–O3", "group": "O", "length_ang": 1.493, "bond_order": 1.1, "charge": -1.06, "hydrogen_bonds_accepted": 1}, {"atoms": "P2–O4", "group": "OH", "length_ang": 1.573, "bond_order": 0.81, "charge": -0.9, "hydrogen_bonds_accepted": 0}, {"atoms": "P2–F10", "group": "F", "length_ang": 1.597, "bond_order": 0.59, "charge": -0.56, "hydrogen_bonds_accepted": 0}]}], "barrier": {"at_25_C_kJ_per_mol": {"ωB97M-V": 109.0, "PBE0-D3(BJ)": 117.7, "r²SCAN-D4": 110.0, "LC-ωPBE-D3(BJ)": 116.4, "ωB97M-V in C-PCM": 110.4}, "range_over_the_methods_kJ_per_mol": 8.7, "that_range_as_percent_of_ωB97M-V's_barrier": 8, "by_ωB97M-V_it_runs": "from the reactants' complex to saddle 2", "its_parts_by_ωB97M-V_kJ_per_mol": {"energy_in_a_vacuum": 87.2, "the_continuum": 19.1, "zero_point_energy": 2.6, "thermal_enthalpy": -0.1, "minus_T_times_entropy": 0.3}, "the_same_rise_by_the_structures'_B3LYP-D4_kJ_per_mol": 132.2}, "rates": [{"celsius": 25, "barrier_by_ωB97M-V_kJ_per_mol": 109.0, "log10_of_the_rate_per_second_with_1_mol_per_L_of_etchant": {"ωB97M-V": -6.3, "PBE0-D3(BJ)": -7.8, "r²SCAN-D4": -6.5, "LC-ωPBE-D3(BJ)": -7.6, "ωB97M-V in C-PCM": -6.6}, "log10_of_the_dilute_rate_constant_from_the_separate_reactants_by_ωB97M-V_L_per_mol_s": -0.6}, {"celsius": 80, "barrier_by_ωB97M-V_kJ_per_mol": 109.1, "log10_of_the_rate_per_second_with_1_mol_per_L_of_etchant": {"ωB97M-V": -3.3, "PBE0-D3(BJ)": -4.6, "r²SCAN-D4": -3.4, "LC-ωPBE-D3(BJ)": -4.4, "ωB97M-V in C-PCM": -3.5}}], "another_path": {"mechanism": "dissociative: the bond breaks before the new group binds", "points": ["the reactants' complex", {"point": "held point 1", "what": "No lower saddle was found for this part, in which P2–O5 breaks, H14 moves from O3 to O11, H20 moves from O11 to O5 and H24 moves from O13 to F10. In its place this is the structure relaxed with P2–O5 held apart, from which DFT falls to the bonded side when it's let go.", "force_left_on_that_bond_eV_per_ang": 0.01, "free_energy_at_25_C_kJ_per_mol": {"ωB97M-V": 112.6, "PBE0-D3(BJ)": 101.2, "r²SCAN-D4": 90.5, "LC-ωPBE-D3(BJ)": 125.6, "ωB97M-V in C-PCM": 104.8}, "energy_without_thermal_terms_by_ωB97M-V_kJ_per_mol": 44.2, "note": "By ωB97M-V, with the thermal terms, it lies under a neighbouring minimum, and so is no barrier from that side.", "centre": "P2", "centre's_charge": 2.16, "centre's_neighbours": [{"atoms": "P2–O5", "group": "OH(Si), which leaves", "length_ang": 3.33, "bond_order": 0, "charge": -0.91, "hydrogen_bonds_accepted": 1}, {"atoms": "P2–O1", "group": "O", "length_ang": 1.483, "bond_order": 1.2, "charge": -0.99, "hydrogen_bonds_accepted": 1, "angle_from_the_leaving_atom": 81}, {"atoms": "P2–O3", "group": "O", "length_ang": 1.482, "bond_order": 1.22, "charge": -1.0, "hydrogen_bonds_accepted": 1, "angle_from_the_leaving_atom": 90}, {"atoms": "P2–O4", "group": "O", "length_ang": 1.484, "bond_order": 1.21, "charge": -0.99, "hydrogen_bonds_accepted": 1, "angle_from_the_leaving_atom": 100}]}, {"point": "intermediate 2", "what": "an intermediate with the bond broken and nothing in its place", "molecules": "SiH₄O₄ + PO₃⁻ + HF + 3 H₂O", "free_energy_at_25_C_kJ_per_mol": {"ωB97M-V": 114.4, "PBE0-D3(BJ)": 102.4, "r²SCAN-D4": 90.4, "LC-ωPBE-D3(BJ)": 128.4, "ωB97M-V in C-PCM": 109.3}, "energy_without_thermal_terms_by_ωB97M-V_kJ_per_mol": 46.8, "centre": "P2", "centre's_charge": 2.16, "centre's_neighbours": [{"atoms": "P2–O5", "group": "OH(Si), which leaves", "length_ang": 4.133, "bond_order": 0, "charge": -0.91, "hydrogen_bonds_accepted": 1}, {"atoms": "P2–O1", "group": "O", "length_ang": 1.485, "bond_order": 1.19, "charge": -1.0, "hydrogen_bonds_accepted": 1, "angle_from_the_leaving_atom": 73}, {"atoms": "P2–O3", "group": "O", "length_ang": 1.483, "bond_order": 1.21, "charge": -0.99, "hydrogen_bonds_accepted": 1, "angle_from_the_leaving_atom": 79}, {"atoms": "P2–O4", "group": "O", "length_ang": 1.481, "bond_order": 1.22, "charge": -1.0, "hydrogen_bonds_accepted": 1, "angle_from_the_leaving_atom": 119}]}, {"point": "held point 2", "what": "No lower saddle was found for this part, in which P2–F10 forms, H20 moves from O11 to O13 and H23 moves from F10 to O11. In its place this is the structure relaxed with P2–F10 held apart, from which DFT falls to the bonded side when it's let go.", "force_left_on_that_bond_eV_per_ang": 0.1, "free_energy_at_25_C_kJ_per_mol": {"ωB97M-V": 117.8, "PBE0-D3(BJ)": 109.1, "r²SCAN-D4": 100.8, "LC-ωPBE-D3(BJ)": 133.0, "ωB97M-V in C-PCM": 110.2}, "energy_without_thermal_terms_by_ωB97M-V_kJ_per_mol": 45.9, "centre": "P2", "centre's_charge": 2.16, "centre's_neighbours": [{"atoms": "P2–O5", "group": "OH(Si), which leaves", "length_ang": 4.878, "bond_order": 0, "charge": -0.95, "hydrogen_bonds_accepted": 0}, {"atoms": "P2–O1", "group": "O", "length_ang": 1.489, "bond_order": 1.17, "charge": -0.99, "hydrogen_bonds_accepted": 2, "angle_from_the_leaving_atom": 48}, {"atoms": "P2–O3", "group": "O", "length_ang": 1.475, "bond_order": 1.27, "charge": -1.01, "hydrogen_bonds_accepted": 0, "angle_from_the_leaving_atom": 163}, {"atoms": "P2–O4", "group": "O", "length_ang": 1.486, "bond_order": 1.19, "charge": -0.99, "hydrogen_bonds_accepted": 1, "angle_from_the_leaving_atom": 72}, {"atoms": "P2–F10", "group": "FH", "length_ang": 3.237, "bond_order": 0, "charge": -0.59, "hydrogen_bonds_accepted": 0, "angle_from_the_leaving_atom": 86}]}, "the products' complex"], "barrier_at_25_C_kJ_per_mol": {"ωB97M-V": 150.6, "PBE0-D3(BJ)": 150.8, "r²SCAN-D4": 145.6, "LC-ωPBE-D3(BJ)": 161.9, "ωB97M-V in C-PCM": 152.5}}, "net_reaction": {"about": "That bond's reaction with the neutral reagent, between separate molecules in the continuum with no explicit water, each at 1 mol/L but for water, which is pure. Against eight measured equilibria, ωB97M-V's net reactions are 28 kJ/mol (109%) too favourable for the four in which HF replaces a borate's OH, and 6 (47%) off on average for the rest. Against the NBS tables (Wagman et al., J. Phys. Chem. Ref. Data 11, Suppl. 2, 1982), ωB97M-V in SMD hydrates a lone HF 14 kJ/mol (43%) too weakly, and a water 4 kJ/mol (16%) too strongly, which by itself makes the side with HF too high.", "smiles": "F + O=P(O)(O)O[Si](O)(O)O >> O=P(O)(O)F + O[Si](O)(O)O", "free_energy_at_25_C_kJ_per_mol": {"ωB97M-V": -16.0, "PBE0-D3(BJ)": -13.6, "r²SCAN-D4": -19.7, "LC-ωPBE-D3(BJ)": -12.0, "CCSD(T)": -13.4, "ωB97M-V in C-PCM": -10.0}, "energy_without_thermal_terms_by_ωB97M-V_kJ_per_mol": -3.5}, "starts_in_the_search": 9190, "series": ["PO(OH)₂ bound to a bridge, in which what changes is the group that leaves", "PO(OH)₂–OSi(OH)₃ with each etchant"], "structures_ang": {"the separate cluster": ["O -0.582 2.115 -0.240", "P 0.172 1.199 -1.285", "O 1.062 1.993 -2.139", "O -0.923 0.339 -2.044", "O 0.894 0.078 -0.455", "Si 0.481 -0.945 0.788", "O 0.092 -2.417 0.239", "O -0.746 -0.121 1.479", "O 1.769 -1.212 1.728", "H -0.997 1.615 0.496", "H -1.496 0.835 -2.657", "H -0.673 -2.530 -0.346", "H -1.244 -0.471 2.234", "H 2.190 -0.479 2.203"], "the reactants' complex": ["O 1.912 -1.581 -1.051", "P 1.636 -0.108 -0.789", "O 2.298 0.851 -1.722", "O 2.053 0.275 0.696", "O 0.055 0.045 -0.826", "Si -1.247 0.958 -0.369", "O -1.571 2.087 -1.481", "O -0.906 1.675 1.060", "O -2.517 -0.058 -0.287", "F 0.385 -3.275 -0.422", "O -1.478 -2.152 1.158", "O 0.202 -0.446 2.477", "O 0.735 2.929 -2.556", "H 1.362 2.215 -2.270", "H 1.461 -0.094 1.413", "H -0.769 2.496 -1.914", "H -0.559 1.080 1.761", "H -2.330 -0.883 0.224", "H -0.851 -2.641 0.573", "H -2.010 -2.829 1.604", "H -0.393 -1.171 2.162", "H 0.382 -0.614 3.414", "H 1.069 -2.504 -0.699", "H 1.079 3.743 -2.156"], "saddle 1": ["O -1.247 1.806 0.199", "P 0.041 1.460 1.039", "O 1.386 1.446 0.360", "O -0.062 1.775 2.605", "O -0.275 -0.140 1.247", "Si 0.592 -1.532 1.167", "O 2.144 -1.113 0.845", "O 0.493 -2.387 2.557", "O -0.052 -2.543 0.071", "F 0.191 3.547 1.073", "O -0.491 -1.248 -2.251", "O -2.593 -0.106 -0.942", "O 1.367 0.696 -2.260", "H 0.042 2.745 2.694", "H -1.749 1.005 -0.173", "H 2.193 -0.155 0.607", "H 0.897 -2.013 3.355", "H -0.210 -2.165 -0.833", "H -0.530 -1.691 -3.112", "H 0.198 -0.531 -2.329", "H -2.921 -0.772 -0.318", "H -1.909 -0.574 -1.482", "H 1.115 1.464 -2.795", "H 1.380 1.025 -1.326"], "intermediate 1": ["O -1.265 1.856 0.178", "P 0.069 1.572 1.010", "O 1.419 1.463 0.315", "O -0.017 1.637 2.629", "O -0.287 -0.089 1.106", "Si 0.592 -1.459 1.148", "O 2.159 -1.047 0.875", "O 0.459 -2.265 2.573", "O 0.012 -2.546 0.080", "F 0.199 3.349 1.089", "O -0.505 -1.276 -2.256", "O -2.633 -0.116 -0.976", "O 1.354 0.666 -2.266", "H 0.112 2.548 2.941", "H -1.733 1.038 -0.160", "H 2.186 -0.089 0.620", "H 0.837 -1.847 3.361", "H -0.175 -2.189 -0.825", "H -0.540 -1.718 -3.117", "H 0.182 -0.556 -2.335", "H -2.968 -0.779 -0.354", "H -1.938 -0.586 -1.497", "H 1.106 1.431 -2.806", "H 1.375 1.004 -1.331"], "saddle 2": ["O 0.927 -2.891 0.375", "P -0.479 -2.465 0.629", "O -0.852 -1.607 1.890", "O -1.579 -2.512 -0.527", "O -0.134 -0.572 -0.330", "Si 1.251 0.001 -0.891", "O 1.826 1.012 0.308", "O 1.145 0.854 -2.288", "O 2.332 -1.201 -1.196", "F -1.094 -3.825 1.290", "O -2.074 1.237 -0.172", "O -0.808 2.752 -2.074", "O 0.110 0.764 2.401", "H -0.460 -0.678 1.976", "H -1.444 -1.716 -1.079", "H 2.635 1.523 0.160", "H 0.495 1.602 -2.276", "H 2.046 -1.995 -0.684", "H -2.036 1.620 0.716", "H -1.366 0.528 -0.176", "H -1.329 2.308 -1.357", "H -0.493 3.581 -1.683", "H 0.569 0.716 3.254", "H 0.811 0.963 1.735"], "the products' complex": ["O -0.638 2.187 -0.166", "P -1.897 1.373 -0.246", "O -2.123 0.321 0.789", "O -2.171 0.862 -1.709", "O -0.439 -1.677 1.318", "Si 1.081 -1.575 0.733", "O 1.774 -3.056 0.853", "O 1.993 -0.495 1.546", "O 1.070 -1.244 -0.874", "F -3.097 2.419 -0.122", "O 0.944 1.918 2.021", "O 1.496 1.269 -1.596", "O -1.270 -1.490 -2.246", "H -1.068 -0.929 1.131", "H -1.842 -0.086 -1.913", "H 1.745 -3.509 1.709", "H 1.604 0.400 1.754", "H 1.306 -0.312 -1.157", "H 0.384 1.919 2.811", "H 0.321 2.054 1.262", "H 2.299 1.652 -1.212", "H 0.747 1.681 -1.097", "H -1.811 -2.182 -1.834", "H -0.409 -1.504 -1.755"], "held point 1": ["O 2.131 -0.165 -1.335", "P 1.230 -1.274 -1.731", "O 1.392 -2.620 -1.134", "O 0.178 -1.038 -2.751", "O -0.379 -0.265 1.004", "Si 0.578 0.909 1.637", "O 0.438 1.055 3.263", "O 0.051 2.343 1.085", "O 2.147 0.580 1.303", "F -0.010 2.877 -1.509", "O 0.210 -2.832 1.386", "O -2.692 0.302 -0.325", "O -1.369 1.191 -2.455", "H 0.722 -2.930 0.555", "H -0.787 0.421 -2.671", "H 0.772 0.338 3.822", "H 0.047 2.534 0.117", "H 2.318 0.283 0.380", "H 0.853 -2.969 2.098", "H -0.178 -1.223 1.206", "H -1.903 0.032 0.207", "H -3.183 -0.517 -0.489", "H -1.941 0.861 -1.701", "H -0.626 2.107 -1.961"], "intermediate 2": ["O 1.797 -1.774 -1.373", "P 1.124 -2.501 -0.268", "O 1.652 -2.392 1.113", "O -0.073 -3.329 -0.547", "O 0.619 1.534 0.472", "Si -0.942 1.513 0.994", "O -1.857 2.145 -0.201", "O -1.180 2.520 2.261", "O -1.387 0.002 1.418", "F -1.463 0.563 -2.418", "O 2.403 0.166 1.882", "O -2.233 -1.460 -0.685", "O 0.861 0.674 -2.065", "H 2.240 -0.773 1.636", "H 0.892 1.078 -1.153", "H -1.838 1.678 -1.064", "H -0.824 2.281 3.129", "H -1.687 -0.602 0.683", "H 1.308 1.034 1.002", "H 3.314 0.346 1.604", "H -2.007 -0.848 -1.417", "H -1.600 -2.201 -0.769", "H -0.339 0.589 -2.300", "H 1.219 -0.241 -1.933"], "held point 2": ["O -1.632 -1.525 -1.189", "P -2.671 -0.687 -0.529", "O -3.974 -1.266 -0.152", "O -2.377 0.749 -0.289", "O 2.117 -0.028 -1.189", "Si 0.977 0.894 -1.907", "O 1.731 2.030 -2.806", "O -0.013 0.006 -2.863", "O 0.090 1.717 -0.796", "F -1.954 -1.228 2.581", "O 0.452 -0.752 2.474", "O 0.902 -2.082 0.065", "O 0.988 1.754 1.801", "H 0.932 -0.975 3.288", "H 0.458 2.407 2.283", "H 2.490 1.767 -3.348", "H -0.596 -0.634 -2.397", "H -0.840 1.408 -0.635", "H 1.765 -0.831 -0.715", "H 0.656 0.210 2.273", "H 0.783 -1.699 0.963", "H 0.012 -2.029 -0.337", "H -0.980 -1.021 2.562", "H 0.683 1.814 0.864"]}, "run_times": ["search by a learned potential (OrbMol-v2) plus a model of solvation (24 atoms): 646 s on 32 vCPUs (AMD EPYC).", "convergence of saddles, with the descents to their ends, by B3LYP-D4 in C-PCM water, in PySCF, 5 runs (24 atoms): 181 to 711 s each on 8 vCPUs (AMD EPYC, Intel Xeon).", "relaxation of the lowest candidates by B3LYP-D4 in C-PCM water, in PySCF, 5 runs (14 to 24 atoms): 173 to 469 s each on 8 vCPUs (AMD EPYC, Intel Xeon).", "vibrations by B3LYP-D4 in C-PCM water, in PySCF, 9 runs (14 to 24 atoms): 196 to 995 s each on 16 vCPUs (AMD EPYC, Intel Xeon).", "def2-TZVPD single points in PySCF, in four functionals in SMD water, and in ωB97M-V also in C-PCM and a vacuum, 15 runs (2 to 24 atoms): 11 to 1,166 s each on 4 vCPUs (AMD EPYC, Intel Xeon).", "search by a learned potential (OrbMol-v2) plus a model of solvation, 2 runs (10 to 14 atoms): 170 to 189 s each on 16 vCPUs (AMD EPYC, Intel Xeon).", "relaxation of the lowest candidates by B3LYP-D4 in C-PCM water, in PySCF, 4 runs (2 to 10 atoms): 12 to 149 s each on 4 vCPUs (AMD EPYC, Intel Xeon).", "vibrations by B3LYP-D4 in C-PCM water, in PySCF, 4 runs (2 to 10 atoms): 7 to 75 s each on 4 vCPUs (AMD EPYC, Intel Xeon).", "search by a learned potential (OrbMol-v2) plus a model of solvation, 3 runs (2 to 9 atoms): 11 to 208 s each on 4 vCPUs (AMD EPYC)."]}